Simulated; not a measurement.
{"series": "Knocking atoms off hydroxylated monoclinic HfO₂(-111), with 2.3 terminal OH, 2.3 bridging OH and 2.3 H₂O per nm², along the normal", "what_changes": "the kicked atoms", "about": "These values are gathered from the members' own records, and the series may have further members that aren't given here. A pair of members is compared in the methods that have both. The methods disagree on it if two put it in opposite orders, each by more than any stated margin, and it's otherwise too close to tell if one is within that margin. Signs are counted likewise. A percentage is null where the mean size is within the margin. Agreement between methods doesn't show that they're right.", "quantities": [{"quantity": "the least kick that takes it off, in eV", "methods_and_checks": ["Molecular dynamics in r²SCAN in VASP, on few k-points, with each threshold found to within 3%. Where surfaces are compared, each has one site, chosen for its few bonds to the host, and beside a foreign atom if any is. It needn't be the easiest site. A group's atoms all get the same velocity, and the threshold for a recoil of just one of them could be quite different. A sample was searched again in other functionals. Three thresholds in r²SCAN were checked against electron-beam damage. A threshold's largest part is the energy to free an atom, which was checked by 24 elements' cohesive energies, without zero-point or spin–orbit terms. In r²SCAN those are a mean of 0.36 eV (6%) off, and the differences between elements 0.51 eV (25%), of which 94% have the right sign. The three thresholds meet the marks that were set beforehand, and those differences miss theirs, of 20%. Neither check has a surface of this sort, so it's unchecked."], "members": [{"member": "H from atom 141, with 1 bond to O", "r²SCAN": 5.81}, {"member": "Hf from atom 114, with 6 bonds to O", "note": "HfO(OH)₂ leaves. After a weaker kick it comes back while moving fast sideways, and might then bounce off. Its own record lists doubts.", "r²SCAN": 20.3}, {"member": "Hf(OH₂) from atom 111, with 6 bonds to O", "note": "HfO₂(OH)(OH₂) leaves. Its own record lists doubts.", "r²SCAN": 23.1}, {"member": "H₂O from atom 132, with 1 bond to Hf", "note": "Its own record lists doubts.", "r²SCAN": 1.53}, {"member": "OH from atom 129, with 1 bond to Hf", "note": "Its own record lists doubts.", "r²SCAN": 7.78}]}, {"quantity": "the frozen removal energy, in eV", "methods_and_checks": ["In VASP, on few k-points. The energy to take the kicked atoms far away with every atom frozen, theirs and the slab's, as single points on the r²SCAN structure. The slab and the free atoms are each neutral, and each the lowest that a few starting spins led to. The other methods start from r²SCAN's electronic states, and only rVV10 has long-range dispersion. Nothing relaxes, so it's more than a desorption energy. It can't be measured."], "members": [{"member": "H from atom 141, with 1 bond to O", "r²SCAN": 5.09, "r²SCAN+rVV10": 5.12, "PBEsol": 5.32, "RPBE": 4.88, "HSE06": 5.14}, {"member": "Hf from atom 114, with 6 bonds to O", "note": "Its own record lists doubts.", "r²SCAN": 24.72, "r²SCAN+rVV10": 25.07, "PBEsol": 24.89, "RPBE": 22.3, "HSE06": 24.78}, {"member": "Hf(OH₂) from atom 111, with 6 bonds to O", "note": "Its own record lists doubts.", "r²SCAN": 25.86, "r²SCAN+rVV10": 26.33, "PBEsol": 25.61, "RPBE": 23.04, "HSE06": 25.89}, {"member": "H₂O from atom 132, with 1 bond to Hf", "note": "Its own record lists doubts.", "r²SCAN": 1.67, "r²SCAN+rVV10": 1.82, "PBEsol": 1.66, "RPBE": 1.03, "HSE06": 1.51}, {"member": "OH from atom 129, with 1 bond to Hf", "note": "Its own record lists doubts.", "r²SCAN": 6.04, "r²SCAN+rVV10": 6.13, "PBEsol": 6.32, "RPBE": 5.56, "HSE06": 5.93}], "agreement": {"margin": 0.1, "all methods": {"on_each_member's_sign": {"agree": 5, "disagree": 0}, "on_each_pair's_order": {"agree": 10, "disagree": 0}}, "r²SCAN+rVV10 against r²SCAN": {"on_each_member's_sign": {"agree": 5, "disagree": 0}, "on_each_pair's_order": {"agree": 10, "disagree": 0}, "mean_difference": 0.218, "mean_absolute_difference_as_percent_of_the_mean_size": 1.7, "mean_absolute_difference_in_changes_between_members_as_percent_of_their_mean_size": 1.7}, "PBEsol against r²SCAN": {"on_each_member's_sign": {"agree": 5, "disagree": 0}, "on_each_pair's_order": {"agree": 10, "disagree": 0}, "mean_difference": 0.084, "mean_absolute_difference_as_percent_of_the_mean_size": 1.5, "mean_absolute_difference_in_changes_between_members_as_percent_of_their_mean_size": 1.9}, "RPBE against r²SCAN": {"on_each_member's_sign": {"agree": 5, "disagree": 0}, "on_each_pair's_order": {"agree": 10, "disagree": 0}, "mean_difference": -1.31, "mean_absolute_difference_as_percent_of_the_mean_size": 10.4, "mean_absolute_difference_in_changes_between_members_as_percent_of_their_mean_size": 10.5}, "HSE06 against r²SCAN": {"on_each_member's_sign": {"agree": 5, "disagree": 0}, "on_each_pair's_order": {"agree": 10, "disagree": 0}, "mean_difference": -0.026, "mean_absolute_difference_as_percent_of_the_mean_size": 0.6, "mean_absolute_difference_in_changes_between_members_as_percent_of_their_mean_size": 0.9}}}]}